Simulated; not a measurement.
{"formula": "BN", "space_group": "Fmm2", "property": "band gap under pressure", "method": {"name": "r²SCAN+rVV10, from cells of slightly less and more volume with the shape and atoms relaxed, at 0 K", "program": "dft", "known_error": "In our tests of r²SCAN on nine mostly stiff crystals without moments, the gap's dE/d ln V was on average 1.0 eV from the measured one and its dE/dP 7 meV per GPa, though a soft crystal's error per GPa can be many times that."}, "notes": ["Its molecules, chains or layers are only weakly bound to one another, so the modulus, and any slope per GPa, is rough.", "The remaining notes are on the crystal's structure and ground state.", "The gap in r²SCAN+rVV10 is typically 20 to 30% too narrow, by our tests."], "caution": "Some of these results are doubtful; see the notes after them.", "structure": {"cell": {"a": 2.502, "b": 6.586, "c": 4.327}, "sites": [["B", "4a", 0, 0, 0], ["N", "4a", 0, 0, 0.3335]], "relaxed_in": "r²SCAN+rVV10", "starting_structure": "a calculated one from the Materials Project"}, "values": {"gap_slope_with_pressure_meV_per_GPa": -154, "gap_slope_with_log_volume_eV": 5.36, "least_direct_gap_slope_with_log_volume_eV": 0.17, "hydrostatic_bulk_modulus_GPa": 34.9}, "measured": ["Measured on BN (cubic, F-43m): bulk modulus 400 GPa.", "Measured on BN (4-coordinate): bulk modulus 369 GPa.", "Measured on BN (zinc blende, F-43m): bulk modulus 395 GPa (single crystal, 295 K, x-ray diffraction in diamond anvil cell).", "Measured on BN (P63/mmc): pressure slope of the gap -36 meV/GPa (for the indirect gap, from the optical absorption edge)."], "ground_state": {"method": "r²SCAN+rVV10", "program": "dft", "energy_above_hull_meV_per_atom": 0, "band_gap_eV": 3.89, "magnetic_order": "none"}, "notes_on_the_results": {"notes": ["With 2% less and more volume (steps of 0.02 in ln V), and the shape and atoms relaxed, the pressure changes by +0.77 and −0.62 GPa, which is a bulk modulus of 34.9 GPa. Each 1% of volume changes a by 0.03%, b by 0.94% and c by 0.04%.", "The r²SCAN+rVV10 gap changes by −109 meV when squeezed and by +105 meV when stretched, so dE/d ln V is 5.36 eV and dE/dP is −153.8 meV per GPa.", "The least direct gap changes by −2 meV when squeezed and by +4 meV when stretched, so its dE/d ln V is 0.17 eV and its dE/dP is −4.8 meV per GPa.", "In this method a strain lowers the structure's energy, so it is mechanically unstable, and these results are for it with its symmetry kept.", "A slope of under 1 eV in the volume is within the method's error, so even its sign is unsure."]}, "run_times": {"this_property": ["r²SCAN+rVV10 relaxation in a fixed cell, 6 runs (2 atoms, 1,920 k-points): from 12 s (1 step) to 22 s (3 steps) on 4 vCPUs (Intel Xeon), summing to 99 s.", "r²SCAN+rVV10 single point with band energies, 3 runs (2 atoms, 480 k-points, bands at 198 k-points): 2 to 5 s each on 4 vCPUs, summing to 9 s.", "Together these used 7.2 vCPU-minutes."]}}